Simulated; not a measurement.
{"formula": "WCo2Pt", "space_group": "I-4m2", "property": "magnetic ground state among collinear orders", "method": {"name": "r²SCAN", "program": "dft", "known_error": "On metals of V to Ni other than oxides and halides in our tests, it told rightly whether a magnet has a net moment or is an antiferromagnet in 82 of 96, made strong magnets' net moments 14% too large on average, and gave moments to 13 of 22 that have no magnetic order. Its competing phases and elements may have used any of our builds. Put on one zero, their energies agreed within 0.13 meV per atom in nine of ten, but about one magnetic run in fifty ended in another state."}, "notes": ["The moments are spins alone, and a site's is that within a sphere whose radius is about 0.4 of its atom's shortest bond.", "A label such as Co1 counts that element's sites, in the structure's order.", "The values with spin–orbit coupling rest on a further run, with no atom moved and the spins started along c. All the others leave it out.", "The polarisation is averaged over about 0.1 eV.", "Moments that are too large can reverse the polarisation's sign, as they do in iron.", "r²SCAN puts the magnetic metals Cr, Fe and Co too low in energy beside many of their compounds, so one that has been made can seem unstable, most of all where that element is among its competing phases.", "In our tests r²SCAN made most magnetic metals' net moments too large, a few by over half. A weak moment can be several times too large, and even a large one may not be real."], "caution": "Some of these results are doubtful; see the notes after them.", "structure": {"cell": {"a": 3.708, "c": 7.575}, "sites": [["W", "2a", 0, 0, 0], ["Co", "2b", 0, 0, 0.5], ["Co", "2c", 0, 0.5, 0.25], ["Pt", "2d", 0, 0.5, 0.75]], "relaxed_in": "r²SCAN", "starting_structure": "a calculated one from the Alexandria database"}, "values": {"magnetic_order": "ferromagnetic", "kind_of_order_is_decided_in_this_method": true, "net_moment_μB_per_formula_unit": 2.58, "magnetisation_T": 0.58, "site_moments_μB": {"W": -0.08, "Co1": 1.67, "Co2": 1.23}, "spin_polarisation_at_fermi_level_percent": 32, "with_spin_orbit": {"sizes_of_spin_moments_μB": {"Co": {"from": 1.2, "to": 1.67}}, "net_spin_moment_μB_per_formula_unit": 2.54}, "without_it_on_the_same_k_points": {"sizes_of_spin_moments_μB": {"Co": {"from": 1.23, "to": 1.67}}, "net_spin_moment_μB_per_formula_unit": 2.57}, "list_of_orders": [{"order": "parallel spins", "energy_meV_per_magnetic_atom": 0}, {"order": "spins opposed in 1/4 of the Co1–Co2 pairs at 2.65 Å, half of the Co2–Co2 pairs at 3.71 Å and 3/4 of the Co1–Co2 pairs at 5.98 Å", "energy_meV_per_magnetic_atom": 14.8}, {"order": "spins opposed in 1/4 of the Co1–Co2 pairs at 2.65 Å, half of the Co2–Co2 pairs at 3.71 Å and 1/4 of the Co1–Co2 pairs at 5.98 Å", "energy_meV_per_magnetic_atom": 18.6}]}, "ground_state": {"method": "r²SCAN", "program": "dft", "energy_above_hull_meV_per_atom": 77}, "notes_on_the_results": {"notes": ["By their coarse meshes of k-points, the list's energies can be several meV off.", "This is the lowest state found from 11 collinear starts. The list's distances and energies, per Co, are from rougher runs with fewer k-points, on the structure relaxed from parallel spins. With the two compared states relaxed and with the full k-points, the best other state lies 8.2 meV per Co higher. The list leaves out further states, from +67 up.", "The best other state, which lay at +14.8 meV per Co in the rougher runs, has relaxed into a structure that differs from the ground state's by a strain of up to 1.7%. A start with parallel spins that is relaxed from there reaches no clearly lower form."]}}